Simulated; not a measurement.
{"formula": "La2Mo2O7", "space_group": "Pnnm", "property": "vacancy", "of": {"defect": "Mo vacancy", "charge": 0}, "method": {"name": "r²SCAN+U (U = 2.7 eV on Mo) supercell, relaxed in a fixed cell", "program": "dft"}, "notes": ["Those differ slightly, which adds to the error of any difference between the runs, and can by itself fail a check.", "It is in an antiferromagnetic supercell of 88 atoms that repeats every 9.9 Å.", "With a U, the energy of elemental Mo has a shift that is fitted to measured formation enthalpies.", "In the compound the chemical potential of Mo is at most its element's, and wherever it is lower, the vacancy costs less by as much.", "Only the neutral defect was calculated, though in a crystal with a gap a charged one may cost less.", "The remaining notes are on the crystal's structure and ground state.", "A real form can lie above another if it is made at high pressure or temperature. DFT can also misrank two forms, as r²SCAN puts rutile above anatase, and hcp Co above bcc.", "The gap in r²SCAN+U may be too narrow, but a U on Mo or W can also open a gap in a crystal that is really a metal.", "r²SCAN+U can choose the wrong magnetic order, or give one to a crystal that really has none."], "caution": "The crystal's structure or ground state is in some doubt; see the notes after the results.", "values": {"formation_energy_with_its_atom_put_in_its_element_eV": 2.29, "element_as": "Mo's fitted energy", "change_of_net_moment_muB": 2.0}, "structure": {"cell": {"a": 6.041, "b": 12.414, "c": 3.929}, "sites": [["La", "4g", 0.3973, 0.3445, 0], ["Mo", "4g", 0.311, 0.0534, 0], ["O", "2a", 0, 0, 0], ["O", "4g", 0.1459, 0.201, 0], ["O", "4g", 0.2295, 0.5438, 0], ["O", "4g", 0.3882, 0.884, 0]], "relaxed_in": "r²SCAN+U (U = 2.7 eV on Mo)", "starting_structure": "a measured one from the Crystallography Open Database"}, "ground_state": {"method": "r²SCAN+U", "program": "dft", "energy_above_hull_meV_per_atom": 67, "magnetic_order": "antiferromagnetic"}, "notes_on_the_results": {"notes": ["Relaxing moves the nearest atoms: 6 O by up to 0.42 Å outwards.", "The crystal's gap in r²SCAN+U is 1.20 eV, and the vacancy leaves no level deep in it, and no free electrons or holes.", "If Mo's charge in the crystal is +4, as was assumed, its vacancy leaves four holes. A U can hold them on single atoms, so relaxations were started with them on chosen atoms, and with none chosen. In the lowest, they go mainly to 1 Mo at 2.6 Å and 2 Mo at 3.9 Å from the empty site. The moment within those atoms' spheres is 0.1 to 0.3 μB, against 0.9 in the crystal. Of the three starts, one ended in that state. The start on 2 Mo at 3.9 Å, 1 Mo at 4.0 Å and 1 Mo at 4.7 Å ended with them on 1 Mo at 2.6 Å, 2 Mo at 3.9 Å and 1 Mo at 4.0 Å, at about the same energy. The start with none chosen ended with them on 1 Mo at 2.6 Å, 2 Mo at 3.9 Å and 1 Mo at 6.6 Å, 0.11 eV higher. No start put a lone hole on a single anion. Other placements may be lower.", "A learned potential (PET-OMat) gave DFT its first guess, and found no other low minimum by pushing the atoms around this vacancy. Three further starting structures for DFT had a new bond or two between the vacancy's anions. Those gave no clearly lower form. Also relaxed: the same site from a starting structure with bonded anions, 3.52 eV higher (its largest move is O's 1.04 Å and its shortest new contact is O–O at 1.46 Å); the same site from a starting structure with bonded anions, 6.95 eV higher (its largest move is O's 1.41 Å and its shortest new contact is O–O at 1.46 Å).", "The remaining notes are on the crystal's structure and ground state.", "The crystal lies 67 meV per atom above another structure of this formula, one built by analogy with a form of Sm₂Mo₂O₇, in space group I4_1/a.", "A U works against bonds between atoms of Mo or W, and favours moments in their place: in our tests with r²SCAN, it removed the pairs of MoO₂'s measured structure, and took the real La₂Mo₂O₇ from 9 to 67 meV per atom above the hull. This crystal has such bonds, so its energy above the hull is probably too high. Here such atoms have moments and lie near enough to bond, so those moments, the structure and any gap may be false."]}, "run_times": {"this_property": ["The learned potential PET-OMat, relaxations of a supercell with a vacancy (87 atoms, 1 defect position): 1.7 min on 16 vCPUs (AMD EPYC).", "r²SCAN+U relaxation in a fixed cell, 11 runs (8 k-points, spin-polarised): from 5.1 min (87 atoms, 9 steps) to 16 min (87 atoms, 16 steps) on 16 vCPUs (AMD EPYC), summing to 1.8 h.", "r²SCAN+U single point, 4 runs (spin-polarised): from 28 s (44 atoms, 16 k-points) to 2.3 min (87 atoms, 16 k-points) on 16 vCPUs (AMD EPYC), summing to 5.7 min.", "r²SCAN+U relaxation in a fixed cell, 2 runs (87 atoms, 8 k-points, spin-polarised, 19 steps): 61 to 86 min each on 16 vCPUs.", "Together these used 70 vCPU-hours.", "Its runs, timed or not, include those on the perfect crystal, but not any shared ones behind its element's energy."]}}